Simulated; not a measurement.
{"formula": "ScRuGa5", "space_group": "P4/mmm", "property": "Bader charges", "method": {"name": "r²SCAN, with Bader's analysis of the density", "program": "our DFT code", "known_error": "In our tests on over 100 crystals, our DFT code's and VASP's mean charges of an element differed by 0.01 e in the median, and by about 0.3 e at most, in perchlorates, where our DFT code's match a calculation with all the electrons."}, "notes": ["Sites are numbered by element in the order of the structure's list, and are given only where an element's atoms differ by 0.05 e or more.", "A Bader charge is not an oxidation state: in a salt it's usually smaller, and in an alloy it also counts how the atoms share the space.", "Our own script averages the atoms' charges, and gives any maximum of the density on a bond between two like atoms of a non-metal or metalloid to those atoms.", "Electrons between the atoms, as in an electride, count as an atom's unless the density has a maximum there."], "structure": {"cell": {"a": 4.209, "c": 6.661}, "sites": [["Sc", "1a", 0, 0, 0], ["Ru", "1b", 0, 0, 0.5], ["Ga", "1c", 0.5, 0.5, 0], ["Ga", "4i", 0, 0.5, 0.2965]], "relaxed_in": "r²SCAN", "starting_structure": "a calculated one from the Open Quantum Materials Database"}, "values": {"mean_charges_e": {"Sc": 1.45, "Ru": -0.98, "Ga": -0.09}, "charges_of_unlike_sites_e": {"Ga1": -0.56, "Ga2": 0.02}, "mean_basin_volumes_Å3": {"Sc": 11.3, "Ru": 19.3, "Ga": 17.5}}, "ground_state": {"method": "r²SCAN", "program": "our DFT code", "energy_above_hull_meV_per_atom": 14, "magnetic_order": "none"}, "run_times": {"this_property": ["Our DFT code, r²SCAN single point with Bader charges (7 atoms, 720 k-points): 21 s on 4 vCPUs (AMD EPYC)."]}}